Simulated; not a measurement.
{"formula": "SnS2", "space_group": "R-3m", "property": "band gap", "method": {"name": "HSE06, without phonons or spin–orbit coupling, but for the values that name the coupling", "program": "dft", "known_error": "In our tests on 150 semiconductors to which it gave 1 to 4 eV, HSE06 missed the measured gap by 0.3 eV on average, and was up to about 1 eV too narrow in ionic ones."}, "notes": ["HSE06's band edges were sought on its k-mesh, at points where the ground state's bands lie at or near their edges, and where its own levels pointed to a narrower gap. So a place that symmetry doesn't fix is usually taken from those bands, and is only rough.", "The change that spin–orbit coupling makes to the gap is from HSE06 made self-consistent with it.", "Coordinates of k are in the reciprocal axes of the conventional cell."], "values": {"band_gap_eV": 2.26, "gap_type": "indirect", "valence_top_at": "near k = (0.1, 0.1, 0)", "conduction_bottom_at": "zone-boundary point k = (0, 0.5, 1)", "least_direct_gap_eV": 2.5, "least_direct_gap_at": "zone-boundary point k = (0, 0.5, 1)", "band_gap_with_spin_orbit_eV": 2.26, "least_direct_gap_with_spin_orbit_eV": 2.51}, "measured": ["Measured on SnS2 (berndtite, P-3m1): band gap 2.1 eV.", "Measured on SnS2 (P-3m1): band gap 2.1 eV (n-type).", "Measured on SnS2 (P-3m1): band gap 2.2 eV (n-type).", "Measured on SnS2 (CdI2 type, P-3m1): smallest direct gap 2.88 eV (single crystal, forbidden direct transitions, optical absorption).", "Measured on SnS2 (P-3m1): smallest direct gap 2.88 eV (optical measurement).", "Measured on SnS2 (CdI2 type (C6), P-3m1): smallest direct gap 2.88 eV (direct transition, optical absorption)."], "structure": {"cell": {"a": 3.661, "c": 53.7}, "sites": [["Sn", "3a", 0, 0, 0], ["Sn", "6c", 0, 0, 0.4445], ["S", "6c", 0, 0, 0.1385], ["S", "6c", 0, 0, 0.2494], ["S", "6c", 0, 0, 0.3606]], "relaxed_in": "r²SCAN+rVV10", "starting_structure": "a calculated one from the Materials Cloud three-dimensional crystals database, as copied in the data set Massive Atomic Diversity"}, "ground_state": {"method": "r²SCAN+rVV10", "program": "dft", "energy_above_hull_meV_per_atom": 0, "band_gap_eV": 1.68, "band_gap_with_spin_orbit_eV": 1.68, "magnetic_order": "none"}, "run_times": {"this_property": ["HSE06 single point with band energies, 2 runs (9 atoms): 21 s (49 k-points, bands at 2 k-points) and 45 s (25 k-points, bands at 3 k-points) on 16 vCPUs.", "HSE06+SOC single point with band energies (9 atoms, 25 k-points, bands at 3 k-points): 73 s on 16 vCPUs (AMD EPYC).", "Together these used 37 vCPU-minutes."]}}